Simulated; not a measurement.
{"formula": "InTe", "space_group": "Fm-3m", "property": "relaxed structure and ground state", "method": {"name": "rev-vdW-DF2", "program": "VASP 6.6.1", "in_general": "The crystal is relaxed with density functional theory in VASP, a plane-wave PAW code, using rev-vdW-DF2, a nonlocal van der Waals functional, with spin. DFT starts from a learned potential's guess (PET-MAD or PET-OMat) where that lies near the starting structure, and from the starting structure too where the guess goes far. A few collinear magnetic orders are tried wherever a moment survives, and the relaxation keeps the starting symmetry unless such an order lowers it. All this is at 0 K, for perfectly ordered crystals, without zero-point energy, spin–orbit coupling or a Hubbard U. VASP gives the energies, forces and stresses, and our own optimiser moves the atoms and the cell, with the stress corrected for the finite cutoff."}, "structure": {"cell": {"a": 6.24}, "sites": [["In", "4a", 0, 0, 0], ["Te", "4b", 0.5, 0.5, 0.5]], "relaxed_in": "rev-vdW-DF2", "starting_structure": "a measured one from the Crystallography Open Database", "before_relaxation": {"space_group": "Fm-3m", "cell": {"a": 6.16}, "sites": [["In", "4a", 0, 0, 0], ["Te", "4b", 0.5, 0.5, 0.5]]}}, "values": {"volume_Å3_per_atom": 30.38, "density_g_per_cm3": 6.63, "formation_energy_eV_per_atom": -0.3, "band_gap_eV": 0.0, "magnetic_order": "none"}, "measured": ["Measured at an unlisted temperature: a = 6.160 Å (Science 147, 1569, 1965; COD 1539306). That crystal was made under high pressure. The relaxed volume is 4.0% larger."], "notes_on_the_results": {"notes": ["Relaxed InTe: space group Fm-3m, 2 atoms in the primitive cell, 30.38 Å³ per atom, 6.63 g/cm³", "Neighbours: In has 6 Te at 3.12 Å [InTe₆ octahedron]. Te has 6 In at 3.12 Å.", "Formation energy: −0.300 eV per atom, from tetragonal In (space group I4/mmm) and trigonal Te (space group P3_121).", "Magnetism: no moments survive from a start with parallel spins.", "Band gap (rev-vdW-DF2): none, so it is a metal. The density of states at the Fermi level, averaged over about 0.1 eV, is 0.50 per eV per atom."]}, "run_times": {"this_calculation": ["VASP, rev-vdW-DF2 single point (2 atoms, 4×4×4 k-mesh, spin-polarised, light settings): 28 s on 16 vCPUs (AMD EPYC).", "The learned potential PET-OMat, finite-difference Hessian to precondition DFT's relaxation, 2 runs (2 atoms): 8 to 9 s each on 4 vCPUs (AMD EPYC).", "VASP, rev-vdW-DF2 relaxation, 2 runs (2 atoms, 3 steps): 39 s (9×9×9 k-mesh) and 76 s (12×12×12 k-mesh) on 16 vCPUs.", "VASP, rev-vdW-DF2 single point with band energies (2 atoms, 9×9×9 k-mesh, bands at 72 k-points): 26 s on 16 vCPUs (AMD EPYC).", "Together these used 46 vCPU-minutes."]}}